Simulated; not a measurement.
{"series": "Fluorite oxides with 2 La on cation sites and 1 anion vacancy, in a cell of 32 formula units, as a (001) film at +1% strain", "what_changes": "the host", "about": "These values are gathered from the members' own records, and the series may have further members that aren't given here. A pair of members is compared in the methods that have both. The methods disagree on it if two put it in opposite orders, each by more than any stated margin, and it's otherwise too close to tell if one is within that margin. Signs are counted likewise. A percentage is null where the mean size is within the margin. Agreement between methods doesn't show that they're right.", "quantities": [{"quantity": "the monoclinic (P2₁/c) phase's energy over that of the polar phase in the film's named orientation, in meV per formula unit", "methods_and_checks": ["DFT, from structures that the learned potential PET-MAD proposed. Each semilocal functional has its own relaxations, and any other method is a single point on those of r²SCAN+rVV10. A film is a bulk cell, strained from its own composition's stress-free polar phase. This phase takes its lowest orientation on that plane in r²SCAN+rVV10, while the polar one that it's set against isn't turned. The other methods mostly keep that orientation, which needn't be their lowest. The nearest checks against measurements follow, for r²SCAN+rVV10. The tetragonal phase's energy over the monoclinic's at 0 K, against the heats of that change in hot HfO2 and ZrO2: 28% too high on 2 values (mark 30%); the change is 98% off. This missed our marks. Whether the dopants with which one lab found a high remanent polarisation (Y, La, Sr, Ba, Nd, Sm and Er) favour polar over monoclinic HfO2, at 6.25%, more than those with a low one (Al, Ga, In, Mg, Co and Ni): 42 of 42 pairs go the right way. This met our marks. The order within either group wasn't tested. Which way HfO2's phases move with more Y, Sr, Ba, Mg or Ce, against experiment: 5 of 6 go the right way. This met our marks. The wrong one is Mg's."], "members": [{"member": "Hf0.5Zr0.5O2", "r²SCAN+rVV10": -12.0, "r²SCAN": -22.9, "PBEsol": -27.9, "LDA": -18.4, "HSE06": -30.6}, {"member": "HfO2", "r²SCAN+rVV10": -16.1, "r²SCAN": -27.7, "PBEsol": -31.5, "LDA": -22.6, "HSE06": -33.2}, {"member": "ZrO2", "r²SCAN+rVV10": -10.4, "r²SCAN": -20.9, "PBEsol": -26.9, "LDA": -16.7, "HSE06": -30.1}], "agreement": {"margin": 2.0, "all methods": {"on_each_member's_sign": {"agree": 3, "disagree": 0}, "on_each_pair's_order": {"agree": 2, "disagree": 0, "too_close_to_tell": 1}}, "r²SCAN against r²SCAN+rVV10": {"on_each_member's_sign": {"agree": 3, "disagree": 0}, "on_each_pair's_order": {"agree": 2, "disagree": 0, "too_close_to_tell": 1}, "mean_difference": -11.0, "mean_absolute_difference_as_percent_of_the_mean_size": 85.7, "mean_absolute_difference_in_changes_between_members_as_percent_of_their_mean_size": 19.3}, "PBEsol against r²SCAN+rVV10": {"on_each_member's_sign": {"agree": 3, "disagree": 0}, "on_each_pair's_order": {"agree": 2, "disagree": 0, "too_close_to_tell": 1}, "mean_difference": -15.9, "mean_absolute_difference_as_percent_of_the_mean_size": 124.2, "mean_absolute_difference_in_changes_between_members_as_percent_of_their_mean_size": 19.3}, "LDA against r²SCAN+rVV10": {"on_each_member's_sign": {"agree": 3, "disagree": 0}, "on_each_pair's_order": {"agree": 2, "disagree": 0, "too_close_to_tell": 1}, "mean_difference": -6.4, "mean_absolute_difference_as_percent_of_the_mean_size": 49.9, "mean_absolute_difference_in_changes_between_members_as_percent_of_their_mean_size": 3.5}, "HSE06 against r²SCAN+rVV10": {"on_each_member's_sign": {"agree": 3, "disagree": 0}, "on_each_pair's_order": {"agree": 2, "disagree": 0, "too_close_to_tell": 1}, "mean_difference": -18.5, "mean_absolute_difference_as_percent_of_the_mean_size": 143.9, "mean_absolute_difference_in_changes_between_members_as_percent_of_their_mean_size": 45.6}}}, {"quantity": "the best-oriented polar phase's energy over that of the polar phase in the film's named orientation, in meV per formula unit", "methods_and_checks": ["DFT, from structures that the learned potential PET-MAD proposed. Each semilocal functional has its own relaxations, and any other method is a single point on those of r²SCAN+rVV10. A film is a bulk cell, strained from its own composition's stress-free polar phase. This phase takes its lowest orientation on that plane in r²SCAN+rVV10, while the polar one that it's set against isn't turned. The other methods mostly keep that orientation, which needn't be their lowest. The nearest checks against measurements follow, for r²SCAN+rVV10. The tetragonal phase's energy over the monoclinic's at 0 K, against the heats of that change in hot HfO2 and ZrO2: 28% too high on 2 values (mark 30%); the change is 98% off. This missed our marks. Whether the dopants with which one lab found a high remanent polarisation (Y, La, Sr, Ba, Nd, Sm and Er) favour polar over monoclinic HfO2, at 6.25%, more than those with a low one (Al, Ga, In, Mg, Co and Ni): 42 of 42 pairs go the right way. This met our marks. The order within either group wasn't tested. Which way HfO2's phases move with more Y, Sr, Ba, Mg or Ce, against experiment: 5 of 6 go the right way. This met our marks. The wrong one is Mg's."], "members": [{"member": "Hf0.5Zr0.5O2", "r²SCAN+rVV10": -5.5, "r²SCAN": -5.2, "PBEsol": -5.1, "LDA": -5.2, "HSE06": -4.1}, {"member": "HfO2", "r²SCAN+rVV10": -5.7, "r²SCAN": -5.5, "PBEsol": -5.3, "LDA": -5.5, "HSE06": -2.0}, {"member": "ZrO2", "r²SCAN+rVV10": -5.3, "r²SCAN": -5.1, "PBEsol": -4.9, "LDA": -5.0, "HSE06": -5.4}], "agreement": {"margin": 2.0, "all methods": {"on_each_member's_sign": {"agree": 2, "disagree": 0, "too_close_to_tell": 1}, "on_each_pair's_order": {"agree": 0, "disagree": 0, "too_close_to_tell": 3}}, "r²SCAN against r²SCAN+rVV10": {"on_each_member's_sign": {"agree": 3, "disagree": 0}, "on_each_pair's_order": {"agree": 0, "disagree": 0, "too_close_to_tell": 3}, "mean_difference": 0.233, "mean_absolute_difference_as_percent_of_the_mean_size": 4.2, "mean_absolute_difference_in_changes_between_members_as_percent_of_their_mean_size": null}, "PBEsol against r²SCAN+rVV10": {"on_each_member's_sign": {"agree": 3, "disagree": 0}, "on_each_pair's_order": {"agree": 0, "disagree": 0, "too_close_to_tell": 3}, "mean_difference": 0.4, "mean_absolute_difference_as_percent_of_the_mean_size": 7.3, "mean_absolute_difference_in_changes_between_members_as_percent_of_their_mean_size": null}, "LDA against r²SCAN+rVV10": {"on_each_member's_sign": {"agree": 3, "disagree": 0}, "on_each_pair's_order": {"agree": 0, "disagree": 0, "too_close_to_tell": 3}, "mean_difference": 0.267, "mean_absolute_difference_as_percent_of_the_mean_size": 4.8, "mean_absolute_difference_in_changes_between_members_as_percent_of_their_mean_size": null}, "HSE06 against r²SCAN+rVV10": {"on_each_member's_sign": {"agree": 2, "disagree": 0, "too_close_to_tell": 1}, "on_each_pair's_order": {"agree": 0, "disagree": 0, "too_close_to_tell": 3}, "mean_difference": 1.67, "mean_absolute_difference_as_percent_of_the_mean_size": 31.5, "mean_absolute_difference_in_changes_between_members_as_percent_of_their_mean_size": null}}}, {"quantity": "the polar phase's gap, in eV", "methods_and_checks": ["DFT, from structures that the learned potential PET-MAD proposed. Each semilocal functional has its own relaxations, and any other method is a single point on those of r²SCAN+rVV10. A film is a bulk cell, strained from its own composition's stress-free polar phase. The gap counts a defect's level. The nearest checks against measurements follow. The HSE06 gap, against a film of Hf0.5Zr0.5O2: 6% too high on 1 value (mark 10%). This met our marks."], "members": [{"member": "Hf0.5Zr0.5O2", "r²SCAN+rVV10": 3.9, "r²SCAN": 3.95, "PBEsol": 3.45, "LDA": 3.41, "HSE06": 4.96}, {"member": "HfO2", "r²SCAN+rVV10": 3.95, "r²SCAN": 4.01, "PBEsol": 3.49, "LDA": 3.45, "HSE06": 5.02}, {"member": "ZrO2", "r²SCAN+rVV10": 3.81, "r²SCAN": 3.86, "PBEsol": 3.37, "LDA": 3.34, "HSE06": 4.87}], "agreement": {"margin": 0.03, "all methods": {"on_each_member's_sign": {"agree": 3, "disagree": 0}, "on_each_pair's_order": {"agree": 3, "disagree": 0}}, "r²SCAN against r²SCAN+rVV10": {"on_each_member's_sign": {"agree": 3, "disagree": 0}, "on_each_pair's_order": {"agree": 3, "disagree": 0}, "mean_difference": 0.0533, "mean_absolute_difference_as_percent_of_the_mean_size": 1.4, "mean_absolute_difference_in_changes_between_members_as_percent_of_their_mean_size": 7.1}, "PBEsol against r²SCAN+rVV10": {"on_each_member's_sign": {"agree": 3, "disagree": 0}, "on_each_pair's_order": {"agree": 3, "disagree": 0}, "mean_difference": -0.45, "mean_absolute_difference_as_percent_of_the_mean_size": 11.6, "mean_absolute_difference_in_changes_between_members_as_percent_of_their_mean_size": 14.3}, "LDA against r²SCAN+rVV10": {"on_each_member's_sign": {"agree": 3, "disagree": 0}, "on_each_pair's_order": {"agree": 3, "disagree": 0}, "mean_difference": -0.487, "mean_absolute_difference_as_percent_of_the_mean_size": 12.5, "mean_absolute_difference_in_changes_between_members_as_percent_of_their_mean_size": 21.4}, "HSE06 against r²SCAN+rVV10": {"on_each_member's_sign": {"agree": 3, "disagree": 0}, "on_each_pair's_order": {"agree": 3, "disagree": 0}, "mean_difference": 1.06, "mean_absolute_difference_as_percent_of_the_mean_size": 27.4, "mean_absolute_difference_in_changes_between_members_as_percent_of_their_mean_size": 7.1}}}, {"quantity": "the barrier to uniform reversal by the tetragonal structure, in meV per formula unit", "methods_and_checks": ["DFT, from structures that the learned potential PET-MAD proposed. Each semilocal functional has its own relaxations, and any other method is a single point on those of r²SCAN+rVV10. A film is a bulk cell, strained from its own composition's stress-free polar phase. A barrier is its top over the starting state, so it leaves out the larger climb from any lower structure on the way. Barriers have no measured values. The nearest checks against measurements follow, for r²SCAN+rVV10. The steepest slope of a uniform reversal's energy against its polarisation, on the route where it's least, against the coercive fields along c of (111) HfO2 films with Ce, Y or Zr: 7.7 times as large on 5 values (mark 50%). This missed our marks. Films switch by nuclei and moving walls."], "members": [{"member": "Hf0.5Zr0.5O2", "r²SCAN+rVV10": 62.0, "r²SCAN": 60.2, "PBEsol": 57.5, "LDA": 56.0, "HSE06": 59.3}, {"member": "HfO2", "note": "Its own record lists a doubt. In r²SCAN the band by the tetragonal structure settled on another way than in r²SCAN+rVV10, so its top (80.2 meV per formula unit) isn't counted as this route's barrier.", "r²SCAN+rVV10": 82.7, "PBEsol": 75.2, "LDA": 75.5, "HSE06": 77.8}, {"member": "ZrO2", "r²SCAN+rVV10": 41.7, "r²SCAN": 39.1, "PBEsol": 39.6, "LDA": 39.2, "HSE06": 37.6}], "agreement": {"margin": 2.0, "all methods": {"on_each_member's_sign": {"agree": 3, "disagree": 0}, "on_each_pair's_order": {"agree": 3, "disagree": 0}}, "PBEsol against r²SCAN+rVV10": {"on_each_member's_sign": {"agree": 3, "disagree": 0}, "on_each_pair's_order": {"agree": 3, "disagree": 0}, "mean_difference": -4.7, "mean_absolute_difference_as_percent_of_the_mean_size": 7.6, "mean_absolute_difference_in_changes_between_members_as_percent_of_their_mean_size": 13.2}, "LDA against r²SCAN+rVV10": {"on_each_member's_sign": {"agree": 3, "disagree": 0}, "on_each_pair's_order": {"agree": 3, "disagree": 0}, "mean_difference": -5.23, "mean_absolute_difference_as_percent_of_the_mean_size": 8.4, "mean_absolute_difference_in_changes_between_members_as_percent_of_their_mean_size": 11.5}, "HSE06 against r²SCAN+rVV10": {"on_each_member's_sign": {"agree": 3, "disagree": 0}, "on_each_pair's_order": {"agree": 3, "disagree": 0}, "mean_difference": -3.9, "mean_absolute_difference_as_percent_of_the_mean_size": 6.3, "mean_absolute_difference_in_changes_between_members_as_percent_of_their_mean_size": 5.4}, "r²SCAN against r²SCAN+rVV10": {"on_each_member's_sign": {"agree": 2, "disagree": 0}, "on_each_pair's_order": {"agree": 1, "disagree": 0}, "mean_difference": -2.2, "mean_absolute_difference_as_percent_of_the_mean_size": 4.2, "mean_absolute_difference_in_changes_between_members_as_percent_of_their_mean_size": 3.9}}}, {"quantity": "the barrier to uniform reversal across the cation planes, in meV per formula unit", "methods_and_checks": ["DFT, from structures that the learned potential PET-MAD proposed. Each semilocal functional has its own relaxations, and any other method is a single point on those of r²SCAN+rVV10. A film is a bulk cell, strained from its own composition's stress-free polar phase. A barrier is its top over the starting state, so it leaves out the larger climb from any lower structure on the way. Barriers have no measured values. The nearest checks against measurements follow, for r²SCAN+rVV10. The steepest slope of a uniform reversal's energy against its polarisation, on the route where it's least, against the coercive fields along c of (111) HfO2 films with Ce, Y or Zr: 7.7 times as large on 5 values (mark 50%). This missed our marks. Films switch by nuclei and moving walls."], "members": [{"member": "Hf0.5Zr0.5O2", "r²SCAN+rVV10": 142.0, "r²SCAN": 155.7, "PBEsol": 143.4, "LDA": 137.3, "HSE06": 173.2}, {"member": "HfO2", "r²SCAN+rVV10": 157.9, "r²SCAN": 172.1, "PBEsol": 157.6, "LDA": 151.8, "HSE06": 186.5}, {"member": "ZrO2", "r²SCAN+rVV10": 129.9, "r²SCAN": 143.9, "PBEsol": 132.2, "LDA": 126.1, "HSE06": 163.0}], "agreement": {"margin": 2.0, "all methods": {"on_each_member's_sign": {"agree": 3, "disagree": 0}, "on_each_pair's_order": {"agree": 3, "disagree": 0}}, "r²SCAN against r²SCAN+rVV10": {"on_each_member's_sign": {"agree": 3, "disagree": 0}, "on_each_pair's_order": {"agree": 3, "disagree": 0}, "mean_difference": 14.0, "mean_absolute_difference_as_percent_of_the_mean_size": 9.7, "mean_absolute_difference_in_changes_between_members_as_percent_of_their_mean_size": 1.8}, "PBEsol against r²SCAN+rVV10": {"on_each_member's_sign": {"agree": 3, "disagree": 0}, "on_each_pair's_order": {"agree": 3, "disagree": 0}, "mean_difference": 1.13, "mean_absolute_difference_as_percent_of_the_mean_size": 0.9, "mean_absolute_difference_in_changes_between_members_as_percent_of_their_mean_size": 9.3}, "LDA against r²SCAN+rVV10": {"on_each_member's_sign": {"agree": 3, "disagree": 0}, "on_each_pair's_order": {"agree": 3, "disagree": 0}, "mean_difference": -4.87, "mean_absolute_difference_as_percent_of_the_mean_size": 3.4, "mean_absolute_difference_in_changes_between_members_as_percent_of_their_mean_size": 8.2}, "HSE06 against r²SCAN+rVV10": {"on_each_member's_sign": {"agree": 3, "disagree": 0}, "on_each_pair's_order": {"agree": 3, "disagree": 0}, "mean_difference": 31.0, "mean_absolute_difference_as_percent_of_the_mean_size": 21.6, "mean_absolute_difference_in_changes_between_members_as_percent_of_their_mean_size": 16.1}}}, {"quantity": "the barrier on the lowest free path found, in meV per formula unit", "methods_and_checks": ["DFT, from structures that the learned potential PET-MAD proposed. Each semilocal functional has its own relaxations, and any other method is a single point on those of r²SCAN+rVV10. A film is a bulk cell, strained from its own composition's stress-free polar phase. A barrier is its top over the starting state, so it leaves out the larger climb from any lower structure on the way. On a free path the rows of atoms needn't reverse in step, so its barrier depends on the cell's size. The main method is r²SCAN+rVV10. The other methods have only the saddle that is highest in the main one. Barriers have no measured values. The nearest checks against measurements follow, for r²SCAN+rVV10. The steepest slope of a uniform reversal's energy against its polarisation, on the route where it's least, against the coercive fields along c of (111) HfO2 films with Ce, Y or Zr: 7.7 times as large on 5 values (mark 50%). This missed our marks. Films switch by nuclei and moving walls."], "members": [{"member": "Hf0.5Zr0.5O2", "note": "Its own record lists a doubt. The structure found as the free path's top lies no higher than an end of its path in HSE06 (12.6 meV per formula unit), so it's no top there, and isn't given as a barrier.", "r²SCAN+rVV10": 23.9, "r²SCAN": 17.0, "PBEsol": 19.1, "LDA": 26.5}, {"member": "HfO2", "note": "Not every route had a reversed state to search towards.", "r²SCAN+rVV10": 36.2, "r²SCAN": 35.1, "PBEsol": 32.6, "LDA": 34.5, "HSE06": 35.9}, {"member": "ZrO2", "note": "Its own record lists a doubt. The structure found as the free path's top lies no higher than an end of its path in HSE06 (8.9 meV per formula unit), so it's no top there, and isn't given as a barrier.", "r²SCAN+rVV10": 20.2, "r²SCAN": 13.9, "PBEsol": 16.6, "LDA": 23.3}], "agreement": {"margin": 2.0, "all methods": {"on_each_member's_sign": {"agree": 3, "disagree": 0}, "on_each_pair's_order": {"agree": 3, "disagree": 0}}, "r²SCAN against r²SCAN+rVV10": {"on_each_member's_sign": {"agree": 3, "disagree": 0}, "on_each_pair's_order": {"agree": 3, "disagree": 0}, "mean_difference": -4.77, "mean_absolute_difference_as_percent_of_the_mean_size": 17.8, "mean_absolute_difference_in_changes_between_members_as_percent_of_their_mean_size": 36.2}, "PBEsol against r²SCAN+rVV10": {"on_each_member's_sign": {"agree": 3, "disagree": 0}, "on_each_pair's_order": {"agree": 3, "disagree": 0}, "mean_difference": -4.0, "mean_absolute_difference_as_percent_of_the_mean_size": 14.9, "mean_absolute_difference_in_changes_between_members_as_percent_of_their_mean_size": 7.5}, "LDA against r²SCAN+rVV10": {"on_each_member's_sign": {"agree": 3, "disagree": 0}, "on_each_pair's_order": {"agree": 3, "disagree": 0}, "mean_difference": 1.33, "mean_absolute_difference_as_percent_of_the_mean_size": 9.2, "mean_absolute_difference_in_changes_between_members_as_percent_of_their_mean_size": 30.0}}}, {"quantity": "the polarisation that reverses by the tetragonal structure, in μC/cm²", "methods_and_checks": ["DFT, from structures that the learned potential PET-MAD proposed. Each semilocal functional has its own relaxations, and any other method is a single point on those of r²SCAN+rVV10. A film is a bulk cell, strained from its own composition's stress-free polar phase. The nearest checks against measurements follow, for r²SCAN+rVV10. The polarisation by the tetragonal route, against spontaneous ones inferred from Y-doped HfO2 films: 12% off on 3 values (mark 20%). This met our marks. That polarisation, against √3 times the remanent one of (111) HfO2 films with Ce, Y or Zr: 2.1 times as large on 5 values (mark 20%); the changes are 46% off; 2 of 2 go the right way. This missed our marks. A remanent value counts only the part of a film that is polar and switches."], "members": [{"member": "Hf0.5Zr0.5O2", "r²SCAN+rVV10": 43.5, "r²SCAN": 41.3, "PBEsol": 44.2, "LDA": 46.5}, {"member": "HfO2", "r²SCAN+rVV10": 44.4, "r²SCAN": 42.2, "PBEsol": 44.7, "LDA": 47.5}, {"member": "ZrO2", "r²SCAN+rVV10": 41.8, "r²SCAN": 39.6, "PBEsol": 43.1, "LDA": 44.1}], "agreement": {"margin": 0.3, "all methods": {"on_each_member's_sign": {"agree": 3, "disagree": 0}, "on_each_pair's_order": {"agree": 3, "disagree": 0}}, "r²SCAN against r²SCAN+rVV10": {"on_each_member's_sign": {"agree": 3, "disagree": 0}, "on_each_pair's_order": {"agree": 3, "disagree": 0}, "mean_difference": -2.2, "mean_absolute_difference_as_percent_of_the_mean_size": 5.1, "mean_absolute_difference_in_changes_between_members_as_percent_of_their_mean_size": 0.0}, "PBEsol against r²SCAN+rVV10": {"on_each_member's_sign": {"agree": 3, "disagree": 0}, "on_each_pair's_order": {"agree": 3, "disagree": 0}, "mean_difference": 0.767, "mean_absolute_difference_as_percent_of_the_mean_size": 1.8, "mean_absolute_difference_in_changes_between_members_as_percent_of_their_mean_size": 38.5}, "LDA against r²SCAN+rVV10": {"on_each_member's_sign": {"agree": 3, "disagree": 0}, "on_each_pair's_order": {"agree": 3, "disagree": 0}, "mean_difference": 2.8, "mean_absolute_difference_as_percent_of_the_mean_size": 6.5, "mean_absolute_difference_in_changes_between_members_as_percent_of_their_mean_size": 30.8}}}, {"quantity": "the polarisation that reverses across the cation planes, in μC/cm²", "methods_and_checks": ["DFT, from structures that the learned potential PET-MAD proposed. Each semilocal functional has its own relaxations, and any other method is a single point on those of r²SCAN+rVV10. A film is a bulk cell, strained from its own composition's stress-free polar phase. The nearest checks against measurements follow, for r²SCAN+rVV10. The polarisation by the tetragonal route, against spontaneous ones inferred from Y-doped HfO2 films: 12% off on 3 values (mark 20%). This met our marks. That polarisation, against √3 times the remanent one of (111) HfO2 films with Ce, Y or Zr: 2.1 times as large on 5 values (mark 20%); the changes are 46% off; 2 of 2 go the right way. This missed our marks. A remanent value counts only the part of a film that is polar and switches."], "members": [{"member": "Hf0.5Zr0.5O2", "r²SCAN+rVV10": 66.8, "r²SCAN": 68.6, "PBEsol": 66.9, "LDA": 66.0}, {"member": "HfO2", "r²SCAN+rVV10": 67.6, "r²SCAN": 69.4, "PBEsol": 67.6, "LDA": 66.7}, {"member": "ZrO2", "r²SCAN+rVV10": 66.8, "r²SCAN": 68.7, "PBEsol": 67.0, "LDA": 66.2}], "agreement": {"margin": 0.3, "all methods": {"on_each_member's_sign": {"agree": 3, "disagree": 0}, "on_each_pair's_order": {"agree": 2, "disagree": 0, "too_close_to_tell": 1}}, "r²SCAN against r²SCAN+rVV10": {"on_each_member's_sign": {"agree": 3, "disagree": 0}, "on_each_pair's_order": {"agree": 2, "disagree": 0, "too_close_to_tell": 1}, "mean_difference": 1.83, "mean_absolute_difference_as_percent_of_the_mean_size": 2.7, "mean_absolute_difference_in_changes_between_members_as_percent_of_their_mean_size": 12.5}, "PBEsol against r²SCAN+rVV10": {"on_each_member's_sign": {"agree": 3, "disagree": 0}, "on_each_pair's_order": {"agree": 2, "disagree": 0, "too_close_to_tell": 1}, "mean_difference": 0.1, "mean_absolute_difference_as_percent_of_the_mean_size": 0.1, "mean_absolute_difference_in_changes_between_members_as_percent_of_their_mean_size": 25.0}, "LDA against r²SCAN+rVV10": {"on_each_member's_sign": {"agree": 3, "disagree": 0}, "on_each_pair's_order": {"agree": 2, "disagree": 0, "too_close_to_tell": 1}, "mean_difference": -0.767, "mean_absolute_difference_as_percent_of_the_mean_size": 1.1, "mean_absolute_difference_in_changes_between_members_as_percent_of_their_mean_size": 37.5}}}]}